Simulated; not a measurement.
{"formula": "La5Pt2O12", "space_group": "C2/m", "property": "electronic permittivity and Born charges", "method": {"name": "HSE06 perturbation theory, with the ions held, on the structure from r²SCAN, in its magnetic order", "program": "dft", "known_error": "In our tests of HSE06 on 15 magnetic insulators, beside four in which it gave no value or didn't finish, the electronic permittivity was typically 6% from the measured one, and no crystal's mean error was much over 10%, except in two compounds of Eu, whose values were 20 and 51% too high, but no tested crystal had a moment on a 4d or 5d metal."}, "notes": ["HSE06, or a U, can also open a gap in a crystal that is really a metal, and an insulator's response then doesn't apply to it.", "The indices and the reflectance, at normal incidence, hold well below the gap and above the vibrations, and the polarisability is by Clausius and Mossotti's relation. A single permittivity is a mean over directions, and the single index and the reflectance follow from the mean electronic permittivity. The principal indices are listed lowest first, and the birefringence is their spread.", "Tensors have x along a and y in the plane of a and b, and a Born tensor is that of the atom at its site's listed position, with a row for each direction of the field. An element's sites are numbered in the structure's order.", "The structure's stability wasn't tested in HSE06.", "The remaining notes are on the crystal's structure and ground state.", "Without a U, r²SCAN can turn an insulating oxide or halide with moments into a metal.", "r²SCAN can give a metal moments that are too large, or that the real one lacks, and can choose the wrong order."], "caution": "Some of these results are doubtful; see the notes after them.", "values": {"electronic_permittivity": 7.83, "refractive_index": 2.8, "principal_refractive_indices": [2.141, 2.345, 3.661], "birefringence": 1.519, "reflectance_below_the_gap": 0.224, "electronic_polarisability_Å3_per_formula_unit": 48.7, "electronic_permittivity_tensor": [[5.46, 0, 0.19], [0, 13.4, 0], [0.19, 0, 4.63]], "born_charges_e": [{"site": "La1", "mean": 5.23, "tensor": [[5.3, 0, -0.11], [0, 3.67, 0], [-0.46, 0, 6.7]]}, {"site": "La2", "mean": 4.76, "tensor": [[3.44, 0, 0.72], [0, 6.4, 0], [-0.01, 0, 4.44]]}, {"site": "La3", "mean": 4.08, "tensor": [[4.78, 0, -0.73], [0, 3.69, 0], [0.03, 0, 3.76]]}, {"site": "Pt", "mean": 2.66, "tensor": [[3.73, 0, 0.34], [0, 0.55, 0], [0.02, 0, 3.7]]}, {"site": "O1", "mean": -1.1, "tensor": [[-1.07, 0, 0.97], [0, 2.91, 0], [1.32, 0, -5.13]]}, {"site": "O2", "mean": -2.81, "tensor": [[-1.74, 0, -0.24], [0, -6.72, 0], [-0.59, 0, 0.02]]}, {"site": "O3", "mean": -2.81, "tensor": [[-2.65, -0.27, -0.21], [-0.57, -3.06, -0.34], [0.03, -0.15, -2.73]]}, {"site": "O4", "mean": -2.29, "tensor": [[-3.25, 0.4, -0.29], [-7.48, -1.28, -2.27], [-0.3, 0.16, -2.34]]}]}, "structure": {"cell": {"a": 13.006, "b": 6.159, "c": 7.675, "beta": 107.09}, "sites": [["La", "2a", 0, 0, 0], ["La", "4i", 0.3049, 0, 0.1425], ["La", "4i", 0.3043, 0, 0.6627], ["Pt", "4h", 0, 0.2467, 0.5], ["O", "4i", 0.0001, 0, 0.3329], ["O", "4i", 0.4992, 0, 0.6687], ["O", "8j", 0.153, 0.2472, 0.0763], ["O", "8j", 0.1606, 0.2602, 0.5805]], "relaxed_in": "r²SCAN", "starting_structure": "a calculated one from the Alexandria database"}, "ground_state": {"method": "r²SCAN", "program": "dft", "energy_above_hull_meV_per_atom": 0, "magnetic_order": "ferromagnetic", "kind_of_order_is_decided_in_this_method": false}, "notes_on_the_results": {"notes": ["The crystal has no gap in r²SCAN, and a separate run found one of 0.51 eV in HSE06. That gap is without spin–orbit coupling, which could narrow or close it.", "Where the gap without exact exchange is narrow or closed, as it is here, HSE06's electronic permittivity can be far off.", "The remaining notes are on the crystal's structure and ground state.", "The magnetic order is undecided, since the lowest states are too close to rank with confidence."]}, "run_times": {"this_property": ["HSE06 single point (19 atoms, 30 k-points, spin-polarised): 55 s on 16 vCPUs (AMD EPYC).", "HSE06 DFPT permittivity and Born charges with their ground state (19 atoms, 30 k-points, further k-points of its own for the field's response, spin-polarised): 15 min on 32 vCPUs (AMD EPYC).", "Together these used 8.4 vCPU-hours."]}}